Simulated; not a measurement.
{"material": "amorphous SiO₂/largely crystalline HfO₂ with an oxide layer of Li, at 10.9×10¹⁴ cations/cm²", "family": "thinner and thicker dipole layers between amorphous silica and largely crystalline hafnia", "design": {"dopant": "Li", "codopant": null, "share": 50, "cations": 12}, "added_cations_1e14_per_cm2": {"Li": 10.88}, "method": "Learned potentials made this structure. NEP89 quenched the two films, and PET-MAD relaxed them, and then, with every mass set to 25 u, melted the middle of the stack at 5000 K, held it at 3200 K for 4.5 ps, cooled it to 1400 K in 9 ps and then to 100 K, and relaxed it. r²SCAN at 500 eV (PAW, Γ point, dipole correction) then relaxed it for up to 12 steps, towards 0.12 eV/Å. Atoms tagged 0 stayed where the potentials put them, and those tagged 2 moved as one body. The undoped stacks' and crystalline oxides' values were calculated beforehand in the DFT code, with the same PAW files. A threshold shift is the vacuum step of a blank, which is the same stack with a layer of HfO₂, less this stack's. The blank's layer has as many cations as this one. What HSE06 adds to the blank is taken from a blank with eight. No cell was tested for whether bonds still join the silica to the hafnia.", "check_against_measurements": "At this dose the method failed its check. With La, Al and Y, mean shifts from the blank were 0.37 V off, where predicting no shift gives 0.29, though the three came out in the measured order. From the stack with no layer, which wasn't the check's zero, they were 0.20 V off. The measured values were interpolated or scaled from other doses, and the other elements and quantities are unchecked at this one. No measured shift was compared for Li.", "limits": "There is no silicon channel, gate metal or fixed charge, and the layer was put at the interface by hand. The potentials have no explicit long-range electrostatics. PET-MAD's energies favour large dipoles more than r²SCAN's do, so it probably exaggerates differences between layers. The slab's free faces can set its gap. The melt's height is fixed by an assumed volume for each oxide, which the added thickness mostly repeats.", "note": "This is one small glass. Its step scatters from glass to glass by 0.6 to 1.2 V, depending on the layer, so only the mean of many is a prediction. A state's shares are as the DFT code divides it among the atoms, and another division would give other shares.", "zero_of_the_shifts": "The blank only adds HfO₂ to HfO₂, which should shift nothing, yet its vacuum step lies 0.41 ± 0.05 V from that of the stack with no layer, for an unknown cause. So the zero of these shifts is unsure by about that much, and those from the blank were mostly more negative than the measured ones.", "threshold_shift_of_all_cells_V": {"mean": -1.073, "standard_error": 0.085, "cells": 125, "mean_from_the_stack_with_no_layer": -0.671}, "r2SCAN": {"vacuum_step_hafnia_less_silica_eV": -1.37, "slab_gap_eV": 3.571, "highest_filled_state_shares": {"O": 0.94, "Si": 0.02, "Hf": 0.0, "Li": 0.04}, "lowest_empty_state_shares": {"O": 0.39, "Si": 0.0, "Hf": 0.61, "Li": 0.0}, "threshold_shift_V": -0.155, "largest_force_left_eV_per_angstrom": 0.079, "dopants": {"Li": {"effective_coordination_number": 3.11, "oxygen_bond_angstrom": 1.962, "share_of_its_oxygens_on_Si": 0.63, "share_of_its_oxygens_on_Hf": 0.52}}, "Si_O_Si_bridges": 41, "oxygens_on_one_Si": 14, "O_O_bonds": 0}, "structure_from_the_learned_potentials": {"cell_angstrom": [10.5, 10.5, 28.0], "elements": "O O Si Si O O O O O Si O O O Si Si Si O O Si O Si O O Si O Si O Si O O O O O O O Si Si O Si O Si Si Si O O O Si Si O Si O O O O Si O O Si O O O O O O Si O O O O O Si O Hf O O O O Hf Hf Hf O O O O O Hf O Hf O Hf O O O O Hf Hf O O Hf O O O Hf Hf Hf O O O O Hf O O Hf O O Hf Hf O O O O O O O O Hf O Hf O O O O Hf O O O Hf Hf O Hf O O Hf O Li Li Li Li Li Li O O O Li O Li Li Li Li O O Li", "tags": "010111000101001111101011001110110110000000100001010000011011101101010011221212221111212121112222121211121222112221121122122111121112122122211212111111111111111111", "positions_angstrom": [[4.548, 9.423, 6.282], [9.873, 3.49, 9.339], [1.286, 8.733, 8.891], [0.55, 2.449, 9.786], [0.528, 5.516, 12.438], [4.019, 0.064, 10.321], [8.358, 1.677, 8.452], [8.595, 7.397, 7.746], [8.01, 4.345, 7.557], [4.586, 6.556, 10.239], [7.079, 8.586, 5.792], [1.838, 0.618, 12.505], [4.397, 6.359, 8.669], [4.321, 5.8, 7.172], [7.804, 7.371, 13.935], [4.579, 9.364, 11.3], [8.418, 8.354, 10.006], [6.206, 6.628, 10.536], [7.397, 4.303, 14.179], [0.946, 1.65, 8.434], [9.298, 7.196, 9.197], [2.76, 8.645, 8.204], [6.012, 1.453, 9.698], [1.424, 4.778, 13.544], [8.089, 6.135, 5.566], [7.242, 4.876, 6.213], [6.21, 9.187, 11.14], [4.39, 1.54, 9.739], [4.277, 9.526, 12.872], [6.336, 0.711, 5.31], [3.946, 7.938, 10.776], [3.798, 5.284, 10.878], [6.229, 2.314, 7.35], [7.902, 7.271, 12.289], [5.889, 3.619, 14.444], [0.662, 1.818, 6.824], [0.393, 9.435, 6.216], [3.767, 2.085, 8.284], [6.037, 2.273, 5.752], [2.039, 2.406, 6.248], [8.977, 3.139, 8.021], [6.831, 1.205, 8.35], [0.726, 10.48, 11.546], [0.237, 0.528, 5.917], [6.647, 10.227, 7.729], [4.456, 2.57, 5.611], [3.451, 2.866, 6.867], [7.196, 7.917, 10.969], [1.895, 8.942, 5.775], [3.059, 3.873, 11.178], [9.952, 2.892, 6.738], [6.951, 3.549, 5.24], [3.434, 4.455, 7.149], [9.718, 8.455, 5.623], [8.378, 7.651, 6.158], [4.05, 2.656, 10.856], [1.672, 3.558, 10.343], [3.227, 8.516, 6.63], [7.117, 5.935, 14.438], [7.989, 4.122, 12.736], [10.216, 9.53, 12.336], [3.613, 6.975, 6.302], [2.736, 3.927, 12.773], [4.111, 5.075, 16.531], [6.135, 9.835, 6.232], [9.08, 5.875, 10.018], [0.512, 7.299, 9.068], [5.742, 0.871, 14.776], [0.296, 9.447, 7.83], [5.799, 5.492, 6.606], [5.314, 2.313, 15.308], [1.326, 9.586, 10.257], [1.48, 0.128, 21.23], [5.315, 8.882, 20.751], [9.541, 6.83, 18.159], [0.112, 0.132, 22.703], [1.362, 7.139, 19.18], [9.318, 1.877, 22.33], [1.48, 7.128, 21.229], [9.318, 8.876, 22.333], [3.516, 1.588, 17.797], [8.624, 1.683, 17.744], [3.476, 9.645, 18.413], [9.262, 7.679, 14.467], [5.36, 7.131, 22.709], [0.024, 8.603, 18.544], [8.172, 0.127, 22.758], [5.228, 5.5, 18.515], [2.592, 1.878, 20.946], [0.335, 5.439, 18.64], [1.167, 8.716, 16.873], [6.26, 0.212, 19.035], [0.113, 7.13, 22.703], [8.172, 3.628, 22.757], [4.065, 8.876, 22.334], [6.729, 7.128, 21.235], [8.307, 3.675, 15.395], [0.065, 5.384, 20.746], [7.753, 0.123, 16.734], [7.84, 1.878, 20.946], [8.85, 9.28, 17.626], [0.057, 1.385, 10.871], [7.772, 3.661, 17.356], [1.48, 3.628, 21.229], [5.225, 8.847, 18.571], [8.172, 7.127, 22.76], [5.361, 0.13, 22.707], [7.841, 5.379, 20.946], [9.463, 3.951, 18.317], [2.301, 0.015, 17.132], [7.843, 8.877, 20.947], [5.361, 3.63, 22.709], [4.064, 5.377, 22.335], [4.068, 3.801, 18.73], [1.362, 3.503, 19.08], [4.065, 1.876, 22.336], [5.213, 1.983, 18.712], [6.432, 7.185, 19.136], [0.066, 8.882, 20.746], [5.314, 5.382, 20.752], [6.794, 8.582, 14.229], [0.112, 3.629, 22.701], [2.92, 3.629, 22.757], [6.76, 5.41, 17.198], [6.02, 9.364, 16.759], [10.482, 2.02, 18.563], [6.586, 3.553, 19.096], [6.73, 0.127, 21.235], [8.938, 0.268, 15.258], [0.832, 0.131, 18.904], [6.121, 2.312, 16.804], [2.92, 0.127, 22.758], [5.035, 9.389, 14.806], [0.065, 1.883, 20.744], [2.594, 8.878, 20.943], [1.123, 1.938, 16.895], [9.316, 5.378, 22.331], [6.729, 3.628, 21.235], [5.314, 1.883, 20.751], [2.77, 3.459, 17.197], [3.177, 10.13, 15.417], [2.919, 7.128, 22.756], [2.902, 6.678, 16.308], [2.592, 5.378, 20.944], [0.296, 5.378, 10.527], [2.585, 9.973, 13.609], [10.209, 7.584, 12.722], [9.986, 2.31, 15.178], [9.786, 3.948, 12.769], [7.8, 7.075, 17.798], [4.092, 7.098, 18.047], [4.328, 7.535, 15.264], [2.248, 5.731, 14.569], [8.958, 9.926, 13.606], [0.632, 3.482, 14.12], [3.937, 4.41, 14.415], [1.959, 2.153, 13.489], [5.7, 6.166, 15.686], [9.939, 8.865, 15.71], [3.739, 2.715, 15.432], [1.575, 5.192, 17.098], [7.84, 5.253, 11.231]]}, "structure_after_r2SCAN": {"cell_angstrom": [10.5, 10.5, 28.0], "elements": "O O Si Si O O O O O Si O O O Si Si Si O O Si O Si O O Si O Si O Si O O O O O O O Si Si O Si O Si Si Si O O O Si Si O Si O O O O Si O O Si O O O O O O Si O O O O O Si O Hf O O O O Hf Hf Hf O O O O O Hf O Hf O Hf O O O O Hf Hf O O Hf O O O Hf Hf Hf O O O O Hf O O Hf O O Hf Hf O O O O O O O O Hf O Hf O O O O Hf O O O Hf Hf O Hf O O Hf O Li Li Li Li Li Li O O O Li O Li Li Li Li O O Li", "tags": "010111000101001111101011001110110110000000100001010000011011101101010011221212221111212121112222121211121222112221121122122111121112122122211212111111111111111111", "positions_angstrom": [[4.548, 9.423, 6.282], [9.872, 3.497, 9.335], [1.286, 8.733, 8.891], [0.537, 2.443, 9.781], [0.458, 5.528, 12.343], [4.006, 0.036, 10.247], [8.358, 1.677, 8.452], [8.595, 7.397, 7.746], [8.01, 4.345, 7.557], [4.582, 6.528, 10.235], [7.079, 8.586, 5.792], [1.774, 0.648, 12.48], [4.397, 6.359, 8.669], [4.321, 5.8, 7.172], [7.728, 7.368, 13.883], [4.554, 9.347, 11.237], [8.413, 8.371, 9.981], [6.199, 6.616, 10.523], [7.287, 4.306, 14.064], [0.946, 1.65, 8.434], [9.297, 7.206, 9.189], [2.76, 8.645, 8.204], [6.008, 1.46, 9.696], [1.342, 4.8, 13.464], [8.089, 6.135, 5.566], [7.242, 4.876, 6.213], [6.184, 9.179, 11.083], [4.384, 1.53, 9.727], [4.217, 9.536, 12.793], [6.336, 0.711, 5.31], [3.926, 7.904, 10.762], [3.814, 5.243, 10.862], [6.229, 2.314, 7.35], [7.894, 7.294, 12.245], [5.775, 3.634, 14.317], [0.662, 1.818, 6.824], [0.393, 9.435, 6.216], [3.767, 2.085, 8.284], [6.037, 2.273, 5.752], [2.039, 2.406, 6.248], [8.977, 3.139, 8.021], [6.831, 1.205, 8.35], [0.673, 10.486, 11.525], [0.237, 0.528, 5.917], [6.647, 10.227, 7.729], [4.456, 2.57, 5.611], [3.451, 2.866, 6.867], [7.184, 7.916, 10.926], [1.895, 8.942, 5.775], [3.045, 3.847, 11.168], [9.952, 2.892, 6.738], [6.951, 3.549, 5.24], [3.434, 4.455, 7.149], [9.718, 8.455, 5.623], [8.378, 7.651, 6.158], [4.026, 2.613, 10.873], [1.666, 3.54, 10.323], [3.227, 8.516, 6.63], [7.006, 5.934, 14.326], [7.902, 4.111, 12.63], [10.157, 9.53, 12.302], [3.613, 6.975, 6.302], [2.676, 3.942, 12.746], [3.975, 5.128, 16.422], [6.135, 9.835, 6.232], [9.054, 5.88, 9.988], [0.512, 7.299, 9.068], [5.637, 0.893, 14.674], [0.296, 9.447, 7.83], [5.799, 5.492, 6.606], [5.192, 2.34, 15.184], [1.311, 9.589, 10.255], [1.332, 0.168, 21.093], [5.167, 8.922, 20.614], [9.405, 6.882, 18.023], [-0.036, 0.172, 22.566], [1.224, 7.175, 19.041], [9.169, 1.917, 22.193], [1.332, 7.168, 21.092], [9.169, 8.916, 22.196], [3.373, 1.641, 17.684], [8.498, 1.723, 17.611], [3.369, 9.696, 18.272], [9.179, 7.653, 14.446], [5.212, 7.171, 22.572], [-0.102, 8.647, 18.41], [8.024, 0.167, 22.621], [5.102, 5.533, 18.371], [2.444, 1.918, 20.809], [0.183, 5.485, 18.502], [1.059, 8.753, 16.743], [6.135, 0.255, 18.909], [-0.035, 7.17, 22.566], [8.024, 3.668, 22.62], [3.917, 8.916, 22.197], [6.581, 7.168, 21.098], [8.189, 3.686, 15.286], [-0.083, 5.424, 20.608], [7.63, 0.168, 16.61], [7.692, 1.918, 20.809], [8.737, 9.34, 17.497], [0.004, 1.376, 10.838], [7.639, 3.7, 17.237], [1.332, 3.668, 21.092], [5.1, 8.879, 18.452], [8.024, 7.167, 22.622], [5.213, 0.17, 22.57], [7.693, 5.419, 20.808], [9.327, 3.984, 18.198], [2.178, 0.068, 17.009], [7.695, 8.917, 20.81], [5.213, 3.67, 22.572], [3.916, 5.417, 22.198], [3.938, 3.838, 18.606], [1.226, 3.544, 18.946], [3.917, 1.916, 22.198], [5.076, 2.016, 18.579], [6.309, 7.215, 18.999], [-0.082, 8.922, 20.609], [5.166, 5.422, 20.614], [6.702, 8.574, 14.153], [-0.036, 3.669, 22.564], [2.772, 3.669, 22.62], [6.632, 5.444, 17.058], [5.913, 9.387, 16.651], [10.351, 2.062, 18.424], [6.446, 3.594, 18.964], [6.582, 0.167, 21.098], [8.815, 0.293, 15.138], [0.721, 0.173, 18.781], [5.982, 2.354, 16.683], [2.772, 0.167, 22.62], [4.942, 9.406, 14.721], [-0.083, 1.923, 20.607], [2.446, 8.918, 20.806], [0.981, 1.974, 16.756], [9.168, 5.418, 22.194], [6.58, 3.668, 21.098], [5.166, 1.923, 20.614], [2.64, 3.512, 17.08], [3.087, 10.168, 15.319], [2.771, 7.168, 22.619], [2.745, 6.749, 16.225], [2.444, 5.418, 20.807], [0.271, 5.368, 10.448], [2.525, 9.961, 13.526], [10.128, 7.582, 12.684], [9.878, 2.362, 15.078], [9.706, 3.978, 12.676], [7.658, 7.127, 17.622], [3.958, 7.142, 17.942], [4.183, 7.576, 15.172], [2.146, 5.775, 14.48], [8.794, 9.964, 13.463], [0.539, 3.515, 14.039], [3.831, 4.475, 14.361], [1.918, 2.167, 13.513], [5.553, 6.201, 15.551], [9.816, 8.977, 15.586], [3.617, 2.745, 15.312], [1.443, 5.242, 16.978], [7.774, 5.255, 11.155]]}, "run_times": ["melt and quench of 2 cells with the learned potential PET-MAD, 64 runs (162 atoms): 2,382 to 5,534 s each on 4 vCPUs (AMD EPYC, Intel Xeon).", "r²SCAN relaxation, 125 runs (162 atoms): 84 to 815 s each on 16 vCPUs (AMD EPYC, Intel Xeon).", "HSE06 single point, 4 runs (162 atoms): 413 to 590 s each on 16 vCPUs (AMD EPYC)."]}